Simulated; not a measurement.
{"formula": "DyAs", "space_group": "Fm-3m", "property": "the gap and the moments in HISS, a hybrid with two range separations", "method": {"name": "a middle-range hybrid, starting from the crystal as relaxed in r²SCAN", "program": "dft", "run_in": "HISS", "in_general": "HISS has exact exchange only at middle range (Lucero et al., 2012). Spin–orbit coupling and zero-point motion are left out. Allowing for those, in our tests it usually beat HSE06 in main-group semiconductors above 1.5 eV (tetrahedral ones mostly within 0.3), copper and silver halides, and wide-gap ionic crystals, though there it stays too narrow. Narrower gaps were too wide, and transition-metal oxides' by up to 3 eV. The DFT code gives the levels and the moments, and our own scripts find the band edges among them.", "caveats": ["The 4f electrons of Dy are held in the core, so these bands lack their levels, some of which may really lie inside a gap.", "The authors of HISS fitted its three parameters partly to the band gaps of a small set of solids, and this crystal may have been among them.", "Our PAW files hold the 4f electrons of Dy in the core, as those of a trivalent ion, so its 4f moments and levels are left out unless a method treats that shell by name."]}, "notes": ["The DFT code calculated the crystal as relaxed in r²SCAN, with no atom moved, in HISS, which has exact exchange only at middle range, on PBE: at most 36%, where two electrons are 0.8 Å apart, and none where they meet or are far apart.", "The ground state has no moments and none were allowed here, so a gap that needs them would be missed.", "The 4f electrons of Dy are held in the core, so these bands lack their levels, some of which may really lie inside a gap."], "values": {"band_gap_by_HISS_in_eV": 0, "excess_of_the_least_direct_gap_over_the_band_gap_by_HISS_in_eV": null}, "structure": {"cell": {"a": 5.802}, "sites": [["Dy", "4a", 0, 0, 0], ["As", "4b", 0.5, 0.5, 0.5]], "relaxed_in": "r²SCAN", "starting_structure": "a measured one from the Crystallography Open Database"}, "notes_on_the_results": {"notes": ["Band gap (HISS): none.", "Band gap (r²SCAN): none, so it is a metal. Its electrons could fill whole bands, but these overlap the next by at least 0.72 eV. The density of states at the Fermi level, averaged over about 0.1 eV, is 0.08 per eV per atom."]}, "run_times": {"this_calculation": ["HISS single point with band energies (2 atoms, 7×7×7 k-mesh, bands at 1 k-point): 8 s on 16 vCPUs (AMD EPYC)."]}}